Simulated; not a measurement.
{"formula": "MnScIrO6", "space_group": "P-31c", "property": "phonon spectrum", "method": {"name": "harmonic phonons by finite displacements in r²SCAN+U", "program": "The DFT code for the forces and phonopy 4.13 for the interpolation, with our own scripts for the force constants and sums", "known_error": "In our tests on crystals that r²SCAN makes magnetic metals, the highest optical frequency at Γ, without any longitudinal shift, was typically 4% from the measured one and at worst 19% (12 crystals), but it gave a stable ferromagnet (hcp Co) a large imaginary mode in two programs."}, "notes": ["The force constants are from frozen waves at 4 distinct wavevectors, on a superlattice that is at least 10 Å across.", "The electrons are smeared by 0.15 eV, which weakens any anomaly that comes from the Fermi surface.", "The sums over the modes are given whether or not the crystal survives to each temperature, and leave out anharmonicity, thermal expansion, the electrons' part and the spins' part.", "The forces are those of its calculated ferrimagnetic order at 0 K.", "The k-points can move a metal's low modes far: in our tests a denser mesh raised one by half in one metal, and made a large imaginary one real in another.", "An instability that the Fermi surface causes between the calculated wavevectors could be missed, as could a weak one to a uniform strain.", "The Debye temperature is that of a Debye spectrum with the same mean frequency, and can lie far from the usual one, which rests on the sound waves.", "The dispersion's lines are in the reciprocal axes of the conventional cell, and run from Γ up to the wave that doubles the primitive cell. A point with * is interpolated, which is least sure for the lowest branches, and can make a real mode imaginary.", "The values leave out spin–orbit coupling.", "The remaining notes are on the crystal's structure and ground state.", "The magnetic orders were compared without spin–orbit coupling, which is strong on Ir, and can change which is lowest.", "r²SCAN+U can choose the wrong magnetic order, or give one to a crystal that really has none."], "caution": "Some of these results are doubtful; see the notes after them.", "structure": {"cell": {"a": 5.023, "c": 8.584}, "sites": [["Mn", "2b", 0, 0, 0], ["Sc", "2c", "1/3", "2/3", 0.25], ["Ir", "2d", "2/3", "1/3", 0.25], ["O", "12i", 0.0177, 0.3372, 0.6223]], "relaxed_in": "r²SCAN+U (U = 1.7 eV on Mn)", "starting_structure": "a calculated one from the Alexandria database"}, "values": {"has_imaginary_modes": false, "highest_frequency_cm-1": 624, "optical_frequencies_at_gamma_cm-1": [49, 122, 122, 148, 150, 201, 201, 238, 238, 253, 259, 259, 264, 278, 278, 282, 282, 290, 290, 306, 309, 329, 329, 346, 346, 380, 422, 453, 455, 455, 464, 464, 474, 482, 482, 485, 495, 495, 522, 532, 532, 543, 543, 550, 570, 586, 588, 588, 595, 595, 598], "frequencies_at_zone_boundary_cm-1": {"A": [78, 78, 78, 78, 102, 102, 129, 129, 235, 235, 235, 235, 254, 254, 254, 254, 271, 271, 292, 292, 292, 292, 311, 311, 337, 337, 337, 337, 391, 391, 465, 465, 465, 465, 466, 466, 482, 482, 482, 482, 510, 510, 540, 540, 540, 540, 559, 559, 590, 590, 590, 590, 590, 590], "M": [108, 114, 117, 128, 130, 147, 148, 156, 188, 189, 221, 230, 239, 245, 251, 252, 260, 268, 268, 279, 283, 307, 316, 321, 328, 333, 340, 367, 378, 411, 436, 457, 460, 464, 466, 476, 484, 488, 488, 503, 506, 511, 519, 530, 540, 542, 545, 555, 575, 589, 591, 592, 592, 624], "L": [116, 116, 124, 124, 135, 135, 157, 157, 198, 198, 206, 206, 243, 243, 254, 254, 273, 273, 290, 290, 294, 294, 303, 303, 321, 321, 359, 359, 401, 401, 452, 452, 463, 463, 483, 483, 486, 486, 501, 501, 508, 508, 522, 522, 538, 538, 550, 550, 572, 572, 591, 591, 614, 614]}, "dispersion_cm-1": {"(ζ, 0, 0)": {"ζ = 0": [0, 0, 0, 49, 122, 122, 148, 150, 201, 201, 238, 238, 253, 259, 259, 264, 278, 278, 282, 282, 290, 290, 306, 309, 329, 329, 346, 346, 380, 422, 453, 455, 455, 464, 464, 474, 481, 481, 485, 495, 495, 522, 532, 532, 543, 543, 550, 570, 586, 588, 588, 595, 595, 598], "ζ = 1/4*": [58, 81, 106, 110, 121, 127, 134, 150, 209, 215, 218, 226, 231, 244, 261, 264, 268, 270, 283, 294, 295, 301, 305, 318, 323, 327, 344, 345, 396, 404, 447, 457, 465, 467, 470, 477, 481, 485, 487, 499, 504, 518, 518, 532, 534, 539, 545, 556, 574, 583, 593, 597, 598, 615], "ζ = 1/2": [108, 114, 117, 128, 130, 147, 148, 156, 188, 189, 221, 230, 239, 245, 251, 252, 260, 268, 268, 279, 283, 307, 316, 321, 328, 333, 340, 367, 378, 411, 436, 457, 460, 464, 466, 476, 484, 488, 488, 503, 506, 511, 519, 530, 540, 542, 545, 555, 575, 589, 591, 592, 592, 624]}, "(ζ, ζ, 0)": {"ζ = 0": [0, 0, 0, 49, 122, 122, 148, 150, 201, 201, 238, 238, 253, 259, 259, 264, 278, 278, 282, 282, 290, 290, 306, 309, 329, 329, 346, 346, 380, 422, 453, 455, 455, 464, 464, 474, 481, 481, 485, 495, 495, 522, 532, 532, 543, 543, 550, 570, 586, 588, 588, 595, 595, 598], "ζ = 1/3*": [115, 115, 126, 126, 141, 141, 153, 153, 198, 206, 206, 234, 241, 241, 242, 252, 256, 256, 278, 278, 280, 306, 306, 314, 335, 335, 360, 360, 376, 412, 450, 450, 466, 466, 470, 470, 478, 493, 493, 497, 504, 509, 509, 519, 548, 551, 551, 552, 570, 570, 592, 592, 616, 616], "ζ = 1/2": [108, 114, 117, 128, 130, 147, 148, 156, 188, 189, 221, 230, 239, 245, 251, 252, 260, 268, 268, 279, 283, 307, 316, 321, 328, 333, 340, 367, 378, 411, 436, 457, 460, 464, 466, 476, 484, 488, 488, 503, 506, 511, 519, 530, 540, 542, 545, 555, 575, 589, 591, 592, 592, 624]}, "(0, 0, ζ)": {"ζ = 0": [0, 0, 0, 49, 122, 122, 148, 150, 201, 201, 238, 238, 253, 259, 259, 264, 278, 278, 282, 282, 290, 290, 306, 309, 329, 329, 346, 346, 380, 422, 453, 455, 455, 464, 464, 474, 481, 481, 485, 495, 495, 522, 532, 532, 543, 543, 550, 570, 586, 588, 588, 595, 595, 598], "ζ = 1/4*": [41, 41, 55, 89, 108, 108, 137, 146, 213, 213, 243, 243, 254, 254, 260, 266, 266, 269, 290, 290, 291, 291, 308, 311, 331, 331, 343, 343, 379, 412, 457, 458, 458, 467, 467, 473, 479, 479, 491, 491, 494, 519, 534, 534, 543, 543, 552, 569, 585, 588, 588, 593, 593, 596], "ζ = 1/2": [78, 78, 78, 78, 102, 102, 129, 129, 235, 235, 235, 235, 254, 254, 254, 254, 271, 271, 292, 292, 292, 292, 311, 311, 337, 337, 337, 337, 391, 391, 465, 465, 465, 465, 466, 466, 482, 482, 482, 482, 510, 510, 540, 540, 540, 540, 559, 559, 590, 590, 590, 590, 590, 590]}}, "density_of_states": {"bin_width_cm-1": 40, "percent_of_modes": [0, 1, 5, 8, 1, 7, 11, 10, 7, 3, 1, 11, 12, 10, 8, 3]}, "mean_frequency_cm-1": 367, "mean_frequency_by_element_cm-1": {"Mn": 262, "Sc": 257, "Ir": 190, "O": 433}, "debye_temperature_of_the_mean_frequency_K": 705, "widest_gap_cm-1": 29, "branch_groups": [{"branches": 8, "range_cm-1": [0, 159], "kinetic_energy_percent": {"Ir": 53, "Sc": 23, "O": 18}}, {"branches": 22, "range_cm-1": [188, 425], "kinetic_energy_percent": {"O": 56, "Mn": 24, "Sc": 15}}, {"branches": 24, "range_cm-1": [436, 624], "kinetic_energy_percent": {"O": 93}}], "zero_point_energy_meV_per_atom": 68.3, "vibrational_free_energy_meV_per_atom": {"50 K": 68, "100 K": 67, "200 K": 60, "298 K": 46, "600 K": -33, "1000 K": -193}, "vibrational_entropy_J_per_K_mol_atoms": {"50 K": 0.7, "100 K": 3.3, "200 K": 10.4, "298 K": 17.1, "600 K": 32.1, "1000 K": 44.2}, "isochoric_heat_capacity_J_per_K_mol_atoms": {"50 K": 1.8, "100 K": 6.3, "200 K": 14.5, "298 K": 18.9, "600 K": 23.2, "1000 K": 24.3}, "isochoric_specific_heat_at_298_K_J_per_g_K": 0.439, "mean_on_site_force_constant_N_per_m": {"Mn": 242, "Sc": 215, "Ir": 593, "O": 193}, "rms_displacement_along_one_axis_at_298_K_Å": {"Mn": 0.059, "Sc": 0.074, "Ir": 0.052, "O": 0.074}, "rms_displacement_along_one_axis_at_0_K_Å": {"Mn": 0.036, "Sc": 0.043, "Ir": 0.025, "O": 0.054}, "rms_displacement_by_axis_at_298_K_Å": {"Mn": {"c": 0.059, "perpendicular to c": 0.059}, "Sc": {"c": 0.089, "perpendicular to c": 0.065}, "Ir": {"c": 0.054, "perpendicular to c": 0.051}, "O": {"c": 0.076, "perpendicular to c": 0.073}}}, "ground_state": {"method": "r²SCAN+U", "program": "dft", "energy_above_hull_meV_per_atom": 159, "magnetic_order": "ferrimagnetic"}, "notes_on_the_results": {"notes": ["The zone's boundary is listed only where a wave doubles the cell. The softest mode there has 54% of its kinetic energy on Ir, 24% on O, 12% on Sc and 11% on Mn, and moves the atoms mostly perpendicular to c.", "It's calculated as a metal, without LO–TO splitting, so if the real crystal has a gap, the top of each band of modes may be too low.", "The remaining notes are on the crystal's structure and ground state.", "The crystal comes out as a metal with its U, which suits insulators: a U favours moments, and an order of charges or orbitals that would open a gap can be missed."]}, "run_times": {"this_property": ["r²SCAN+U single point, 48 runs (spin-polarised): from 18 s (18 atoms, 384 k-points) to 7.5 min (36 atoms, 192 k-points) on 16 vCPUs, summing to 2.7 h.", "phonopy, phonon spectrum and thermal properties from given force constants (18 atoms): 2 s on 4 vCPUs (AMD EPYC).", "phonopy, phonon density of states from given force constants (18 atoms): 2 s on 4 vCPUs (AMD EPYC).", "phonopy, phonon dispersion from given force constants (18 atoms): 2 s on 4 vCPUs (AMD EPYC).", "Together these used 43 vCPU-hours."]}}